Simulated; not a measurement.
{"material": "amorphous Hf₀.₉La₀.₁O₁.₉₅ on 4H-SiC", "family": "amorphous insulators on GaN and silicon carbide", "design": {"channel": "4H-SiC", "host": "Hf", "guest": "La", "share": 0.1, "nitrogen": 0}, "what": "one periodic stack of amorphous Hf₀.₉La₀.₁O₁.₉₅ and 4H-SiC(0001), with two interfaces", "formula": "Hf32La4C120H24O82Si120", "method": "Quenched from the melt with the learned potential PET-MAD, and partly relaxed in r²SCAN with the channel's inner planes held. The barriers use this stack's line-up, HSE06 edges for the channel, and dielectric-dependent PBE0 edges for the vibrating glass. The channel is two mirrored halves, whose backs are capped with hydrogen and face each other across a gap.", "check_against_measurements": {"summary": "Barriers for holes were compared with 18 photoemission values from three groups, mostly of simple oxides on GaN. A change of insulator within one group's values was 0.63 eV off, against 1.03 eV for predicting no change, but among the metal oxides alone it was hardly better than predicting no change. Barriers for electrons failed the same check (1.6 eV off, no better than no change), and oxynitrides, the interface's own dipole and the other properties are unchecked.", "properties": {"barrier for holes": {"bar": "missed, with an error in a change of 0.63 eV, where 0.5 was allowed and predicting no change gives 1.03", "least_change_taken_as_resolved": "0.65 eV"}}, "failed": {"barrier for electrons": "an error in a change of 1.63 eV, against a bar of 0.50 and 1.60 for predicting no change"}}, "known_limit": "Against 12 measured cases on GaN and SiC, ten of this method's conduction edges were within about 0.8 eV, as often high as low. MgO's was about 3 eV too low, and that of an oxide of Al and Ti 1.5 eV too high. So a change in the barrier for electrons between insulators was no better than predicting none.", "caveats": ["By our own rule, a cell is partly crystallised if its cations' strongest Bragg peak is over half a perfect crystal's. Glassy ones have 0.15 to 0.4 of it, and some lie between.", "The hybrid's gaps of these glasses can miss those of real films by about 2 eV either way. Silica's is 9.9 eV against a measured 8.9 (Afanas'ev and Stesmans, 2000), and MgO's barriers on GaN are 2.3 eV for holes and 0.1 for electrons, against a measured 1.2 and 2.8 (Supardan and colleagues, 2019)."], "against_photoemission": "This very pair wasn't compared. In the check's HfO₂ on 4H-SiC, the insulator's conduction edge over the channel's valence edge is 0.23 eV above one group's measured value, and the barrier for holes is 0.57 eV above one group's measured value. This design may miss by another amount.", "quench_ps": 13.8, "partly_crystallised": false, "strongest_bragg_peak_of_the_cations": 0.2, "barriers_ev": {"electrons": 0.851, "holes": 2.089}, "r2scan_gap_at_one_k_point_ev": 2.76, "largest_force_left_ev_angstrom": 0.066, "structure_from_learned_potential": {"lattice_angstrom": [[9.228, 5.328, 0.0], [-9.228, 5.328, 0.0], [0.0, 0.0, 46.23]], "sites_fractional": [["Si", 0.9995, 0.5038, 0.5924], ["Si", 0.1655, 0.8352, 0.5939], ["Si", 0.9992, 0.0016, 0.593], ["Si", 0.1698, 0.3338, 0.5916], ["Si", 0.3276, 0.6651, 0.5936], ["Si", 0.3271, 0.1637, 0.5927], ["Si", 0.4994, 0.508, 0.5913], ["Si", 0.6705, 0.838, 0.5932], ["Si", 0.5001, 0.008, 0.5945], ["Si", 0.6728, 0.3375, 0.5932], ["Si", 0.8331, 0.6672, 0.5916], ["Si", 0.8355, 0.1712, 0.5928], ["C", 0.1653, 0.67, 0.5794], ["C", 0.3316, 0.0002, 0.5794], ["C", 0.1648, 0.1656, 0.5784], ["C", 0.332, 0.5029, 0.5779], ["C", 0.4991, 0.836, 0.5819], ["C", 0.4999, 0.3347, 0.5814], ["C", 0.6685, 0.6713, 0.5782], ["C", 0.8346, 0.0044, 0.5793], ["C", 0.6686, 0.1698, 0.5794], ["C", 0.8336, 0.5015, 0.5784], ["C", 0.0003, 0.8355, 0.5795], ["C", 0.0019, 0.3369, 0.5797], ["Si", 0.1664, 0.6674, 0.5385], ["Si", 0.3328, 0.9996, 0.5386], ["Si", 0.1662, 0.1661, 0.538], ["Si", 0.333, 0.5008, 0.5378], ["Si", 0.4997, 0.8338, 0.5394], ["Si", 0.5, 0.3332, 0.539], ["Si", 0.667, 0.6678, 0.538], ["Si", 0.8335, 0.0007, 0.5384], ["Si", 0.6669, 0.167, 0.5385], ["Si", 0.8332, 0.4999, 0.538], ["Si", 0.0004, 0.8339, 0.5385], ["Si", 0.0002, 0.334, 0.5385], ["C", 0.1667, 0.5, 0.5248], ["C", 0.3333, 0.8333, 0.5248], ["C", 0.1667, 1.0, 0.5248], ["C", 0.3333, 0.3333, 0.5248], ["C", 0.5, 0.6667, 0.5248], ["C", 0.5, 0.1667, 0.5248], ["C", 0.6667, 0.5, 0.5248], ["C", 0.8333, 0.8333, 0.5248], ["C", 0.6667, 1.0, 0.5248], ["C", 0.8333, 0.3333, 0.5248], ["C", 0.0, 0.6667, 0.5248], ["C", 0.0, 0.1667, 0.5248], ["Si", 0.1667, 0.5, 0.4839], ["Si", 0.3333, 0.8333, 0.4839], ["Si", 0.1667, 1.0, 0.4839], ["Si", 0.3333, 0.3333, 0.4839], ["Si", 0.5, 0.6667, 0.4839], ["Si", 0.5, 0.1667, 0.4839], ["Si", 0.6667, 0.5, 0.4839], ["Si", 0.8333, 0.8333, 0.4839], ["Si", 0.6667, 1.0, 0.4839], ["Si", 0.8333, 0.3333, 0.4839], ["Si", 0.0, 0.6667, 0.4839], ["Si", 0.0, 0.1667, 0.4839], ["C", 0.1667, 0.6667, 0.4702], ["C", 0.3333, 0.0, 0.4702], ["C", 0.1667, 0.1667, 0.4702], ["C", 0.3333, 0.5, 0.4702], ["C", 0.5, 0.8333, 0.4702], ["C", 0.5, 0.3333, 0.4702], ["C", 0.6667, 0.6667, 0.4702], ["C", 0.8333, 0.0, 0.4702], ["C", 0.6667, 0.1667, 0.4702], ["C", 0.8333, 0.5, 0.4702], ["C", 0.0, 0.8333, 0.4702], ["C", 0.0, 0.3333, 0.4702], ["Si", 0.1667, 0.6667, 0.4294], ["Si", 0.3333, 0.0, 0.4294], ["Si", 0.1667, 0.1667, 0.4294], ["Si", 0.3333, 0.5, 0.4294], ["Si", 0.5, 0.8333, 0.4294], ["Si", 0.5, 0.3333, 0.4294], ["Si", 0.6667, 0.6667, 0.4294], ["Si", 0.8333, 0.0, 0.4294], ["Si", 0.6667, 0.1667, 0.4294], ["Si", 0.8333, 0.5, 0.4294], ["Si", 0.0, 0.8333, 0.4294], ["Si", 0.0, 0.3333, 0.4294], ["C", 1.0, 0.5, 0.4159], ["C", 0.1667, 0.8333, 0.4159], ["C", 0.0, 0.0, 0.4159], ["C", 0.1667, 0.3333, 0.4159], ["C", 0.3333, 0.6667, 0.4159], ["C", 0.3333, 0.1667, 0.4159], ["C", 0.5, 0.5, 0.4159], ["C", 0.6667, 0.8333, 0.4159], ["C", 0.5, 1.0, 0.4159], ["C", 0.6667, 0.3333, 0.4159], ["C", 0.8333, 0.6667, 0.4159], ["C", 0.8333, 0.1667, 0.4159], ["Si", 1.0, 0.5, 0.3749], ["Si", 0.1667, 0.8333, 0.3749], ["Si", 0.0, 0.0, 0.3749], ["Si", 0.1667, 0.3333, 0.3749], ["Si", 0.3333, 0.6667, 0.3749], ["Si", 0.3333, 0.1667, 0.3749], ["Si", 0.5, 0.5, 0.3749], ["Si", 0.6667, 0.8333, 0.3749], ["Si", 0.5, 1.0, 0.3749], ["Si", 0.6667, 0.3333, 0.3749], ["Si", 0.8333, 0.6667, 0.3749], ["Si", 0.8333, 0.1667, 0.3749], ["C", 0.1667, 0.6667, 0.3613], ["C", 0.3333, 0.0, 0.3613], ["C", 0.1667, 0.1667, 0.3613], ["C", 0.3333, 0.5, 0.3613], ["C", 0.5, 0.8333, 0.3613], ["C", 0.5, 0.3333, 0.3613], ["C", 0.6667, 0.6667, 0.3613], ["C", 0.8333, 0.0, 0.3613], ["C", 0.6667, 0.1667, 0.3613], ["C", 0.8333, 0.5, 0.3613], ["C", 0.0, 0.8333, 0.3613], ["C", 0.0, 0.3333, 0.3613], ["H", 0.1667, 0.6667, 0.3381], ["H", 0.3333, 0.0, 0.3381], ["H", 0.1667, 0.1667, 0.3381], ["H", 0.3333, 0.5, 0.3381], ["H", 0.5, 0.8333, 0.3381], ["H", 0.5, 0.3333, 0.3381], ["H", 0.6667, 0.6667, 0.3381], ["H", 0.8333, 0.0, 0.3381], ["H", 0.6667, 0.1667, 0.3381], ["H", 0.8333, 0.5, 0.3381], ["H", 0.0, 0.8333, 0.3381], ["H", 0.0, 0.3333, 0.3381], ["Si", 0.0006, 0.5, 0.9989], ["Si", 0.1662, 0.8368, 0.0003], ["Si", 0.001, 0.0025, 0.9997], ["Si", 0.1619, 0.3345, 0.9972], ["Si", 0.3355, 0.6712, 0.9985], ["Si", 0.3372, 0.1744, 0.0008], ["Si", 0.5006, 0.5045, 0.0004], ["Si", 0.669, 0.8344, 0.0006], ["Si", 0.5008, 0.0017, 0.0005], ["Si", 0.6675, 0.3364, 0.0001], ["Si", 0.8332, 0.6693, 0.9997], ["Si", 0.8302, 0.1657, 0.0012], ["C", 0.167, 0.6686, 0.0122], ["C", 0.3337, 0.0031, 0.0132], ["C", 0.1678, 0.1713, 0.0125], ["C", 0.3304, 0.5018, 0.0119], ["C", 0.5006, 0.8349, 0.0134], ["C", 0.502, 0.338, 0.0143], ["C", 0.6675, 0.6685, 0.0141], ["C", 0.8343, 0.0014, 0.0139], ["C", 0.6649, 0.168, 0.0138], ["C", 0.8359, 0.5026, 0.0127], ["C", 0.0008, 0.8355, 0.0137], ["C", 0.9985, 0.3345, 0.0133], ["Si", 0.1665, 0.6666, 0.054], ["Si", 0.3333, 0.0005, 0.0545], ["Si", 0.1668, 0.168, 0.0539], ["Si", 0.3323, 0.5002, 0.0537], ["Si", 0.4999, 0.8332, 0.0544], ["Si", 0.5003, 0.3342, 0.0547], ["Si", 0.6669, 0.6669, 0.0546], ["Si", 0.8336, 0.0001, 0.0546], ["Si", 0.6662, 0.1668, 0.0546], ["Si", 0.8341, 0.5005, 0.0541], ["Si", 0.0001, 0.8337, 0.0545], ["Si", 0.0001, 0.3339, 0.0542], ["C", 0.1667, 0.5, 0.068], ["C", 0.3333, 0.8333, 0.068], ["C", 0.1667, 1.0, 0.068], ["C", 0.3333, 0.3333, 0.068], ["C", 0.5, 0.6667, 0.068], ["C", 0.5, 0.1667, 0.068], ["C", 0.6667, 0.5, 0.068], ["C", 0.8333, 0.8333, 0.068], ["C", 0.6667, 1.0, 0.068], ["C", 0.8333, 0.3333, 0.068], ["C", 0.0, 0.6667, 0.068], ["C", 0.0, 0.1667, 0.068], ["Si", 0.1667, 0.5, 0.1089], ["Si", 0.3333, 0.8333, 0.1089], ["Si", 0.1667, 1.0, 0.1089], ["Si", 0.3333, 0.3333, 0.1089], ["Si", 0.5, 0.6667, 0.1089], ["Si", 0.5, 0.1667, 0.1089], ["Si", 0.6667, 0.5, 0.1089], ["Si", 0.8333, 0.8333, 0.1089], ["Si", 0.6667, 1.0, 0.1089], ["Si", 0.8333, 0.3333, 0.1089], ["Si", 0.0, 0.6667, 0.1089], ["Si", 0.0, 0.1667, 0.1089], ["C", 0.1667, 0.6667, 0.1226], ["C", 0.3333, 0.0, 0.1226], ["C", 0.1667, 0.1667, 0.1226], ["C", 0.3333, 0.5, 0.1226], ["C", 0.5, 0.8333, 0.1226], ["C", 0.5, 0.3333, 0.1226], ["C", 0.6667, 0.6667, 0.1226], ["C", 0.8333, 0.0, 0.1226], ["C", 0.6667, 0.1667, 0.1226], ["C", 0.8333, 0.5, 0.1226], ["C", 0.0, 0.8333, 0.1226], ["C", 0.0, 0.3333, 0.1226], ["Si", 0.1667, 0.6667, 0.1634], ["Si", 0.3333, 0.0, 0.1634], ["Si", 0.1667, 0.1667, 0.1634], ["Si", 0.3333, 0.5, 0.1634], ["Si", 0.5, 0.8333, 0.1634], ["Si", 0.5, 0.3333, 0.1634], ["Si", 0.6667, 0.6667, 0.1634], ["Si", 0.8333, 0.0, 0.1634], ["Si", 0.6667, 0.1667, 0.1634], ["Si", 0.8333, 0.5, 0.1634], ["Si", 0.0, 0.8333, 0.1634], ["Si", 0.0, 0.3333, 0.1634], ["C", 1.0, 0.5, 0.1769], ["C", 0.1667, 0.8333, 0.1769], ["C", 0.0, 0.0, 0.1769], ["C", 0.1667, 0.3333, 0.1769], ["C", 0.3333, 0.6667, 0.1769], ["C", 0.3333, 0.1667, 0.1769], ["C", 0.5, 0.5, 0.1769], ["C", 0.6667, 0.8333, 0.1769], ["C", 0.5, 1.0, 0.1769], ["C", 0.6667, 0.3333, 0.1769], ["C", 0.8333, 0.6667, 0.1769], ["C", 0.8333, 0.1667, 0.1769], ["Si", 1.0, 0.5, 0.2179], ["Si", 0.1667, 0.8333, 0.2179], ["Si", 0.0, 0.0, 0.2179], ["Si", 0.1667, 0.3333, 0.2179], ["Si", 0.3333, 0.6667, 0.2179], ["Si", 0.3333, 0.1667, 0.2179], ["Si", 0.5, 0.5, 0.2179], ["Si", 0.6667, 0.8333, 0.2179], ["Si", 0.5, 1.0, 0.2179], ["Si", 0.6667, 0.3333, 0.2179], ["Si", 0.8333, 0.6667, 0.2179], ["Si", 0.8333, 0.1667, 0.2179], ["C", 0.1667, 0.6667, 0.2315], ["C", 0.3333, 0.0, 0.2315], ["C", 0.1667, 0.1667, 0.2315], ["C", 0.3333, 0.5, 0.2315], ["C", 0.5, 0.8333, 0.2315], ["C", 0.5, 0.3333, 0.2315], ["C", 0.6667, 0.6667, 0.2315], ["C", 0.8333, 0.0, 0.2315], ["C", 0.6667, 0.1667, 0.2315], ["C", 0.8333, 0.5, 0.2315], ["C", 0.0, 0.8333, 0.2315], ["C", 0.0, 0.3333, 0.2315], ["H", 0.1667, 0.6667, 0.2546], ["H", 0.3333, 0.0, 0.2546], ["H", 0.1667, 0.1667, 0.2546], ["H", 0.3333, 0.5, 0.2546], ["H", 0.5, 0.8333, 0.2546], ["H", 0.5, 0.3333, 0.2546], ["H", 0.6667, 0.6667, 0.2546], ["H", 0.8333, 0.0, 0.2546], ["H", 0.6667, 0.1667, 0.2546], ["H", 0.8333, 0.5, 0.2546], ["H", 0.0, 0.8333, 0.2546], ["H", 0.0, 0.3333, 0.2546], ["Hf", 0.1623, 0.667, 0.9354], ["Hf", 0.4084, 0.7547, 0.7636], ["O", 0.6655, 0.8319, 0.9653], ["Hf", 0.0748, 0.3352, 0.779], ["O", 0.4971, 0.6654, 0.7319], ["O", 0.0003, 0.1799, 0.908], ["O", 0.8258, 0.8486, 0.6763], ["O", 0.6984, 0.8696, 0.8462], ["O", 0.0636, 0.8167, 0.6822], ["O", 0.7443, 0.6073, 0.8405], ["O", 0.5288, 0.3471, 0.731], ["O", 0.2939, 0.7334, 0.6826], ["O", 0.6567, 0.4924, 0.9054], ["O", 0.4992, 0.5397, 0.6258], ["O", 0.4993, 0.7281, 0.9025], ["O", 0.8805, 0.2056, 0.686], ["Hf", 0.1781, 0.1713, 0.8968], ["O", 0.0012, 0.0047, 0.6287], ["O", 0.9235, 0.5266, 0.6843], ["O", 0.2473, 0.5665, 0.7756], ["Hf", 0.2035, 0.9332, 0.7761], ["O", 0.0346, 0.0733, 0.8605], ["O", 0.465, 0.5196, 0.8513], ["La", 0.8823, 0.5375, 0.8795], ["Hf", 0.8314, 0.9988, 0.8799], ["O", 0.7605, 0.4465, 0.787], ["O", 0.7869, 0.1454, 0.8581], ["O", 0.4993, 0.1799, 0.9145], ["O", 0.7982, 0.6324, 0.7429], ["O", 0.1764, 0.5963, 0.8971], ["Hf", 0.4916, 0.1144, 0.7217], ["O", 0.0183, 0.386, 0.7387], ["Hf", 0.1826, 0.137, 0.8263], ["O", 0.3101, 0.1442, 0.6285], ["O", 0.8913, 0.1288, 0.7892], ["Hf", 0.8423, 0.0304, 0.6598], ["O", 0.0613, 0.9743, 0.7985], ["O", 0.3292, 0.094, 0.8078], ["O", 0.7934, 0.878, 0.7359], ["O", 0.6429, 0.9615, 0.6767], ["O", 0.0756, 0.1819, 0.7448], ["Hf", 0.1525, 0.007, 0.6599], ["O", 0.2159, 0.2929, 0.8005], ["O", 0.3569, 0.1852, 0.9649], ["O", 0.367, 0.3408, 0.91], ["O", 0.1357, 0.3284, 0.9621], ["La", 0.6541, 0.0295, 0.8193], ["O", 0.4937, 0.9943, 0.9643], ["Hf", 0.3709, 0.7599, 0.8779], ["O", 0.6508, 0.2472, 0.686], ["La", 0.8169, 0.4201, 0.7358], ["O", 0.0207, 0.6556, 0.8371], ["O", 0.6972, 0.8479, 0.6286], ["O", 0.6361, 0.3116, 0.8605], ["O", 0.8354, 0.6787, 0.9647], ["Hf", 0.9004, 0.786, 0.7114], ["O", 0.8236, 0.6561, 0.6267], ["O", 0.8433, 0.1787, 0.6289], ["Hf", 0.3457, 0.0261, 0.9387], ["Hf", 0.9432, 0.9987, 0.7662], ["Hf", 0.6076, 0.6708, 0.8267], ["O", 0.0133, 0.4968, 0.9618], ["O", 0.9989, 0.9953, 0.9648], ["La", 0.5028, 0.2995, 0.7824], ["O", 0.1706, 0.8432, 0.9636], ["O", 0.5043, 0.5056, 0.9653], ["O", 0.2964, 0.6423, 0.6288], ["O", 0.4957, 0.6371, 0.6746], ["O", 0.05, 0.9033, 0.7431], ["O", 0.1675, 0.0052, 0.9171], ["O", 0.5015, 0.0413, 0.6288], ["O", 0.8367, 0.3291, 0.9077], ["O", 0.3142, 0.2088, 0.8617], ["O", 0.69, 0.3383, 0.6293], ["Hf", 0.1682, 0.6363, 0.8116], ["O", 0.3474, 0.857, 0.9178], ["Hf", 0.5397, 0.3822, 0.9395], ["O", 0.343, 0.0852, 0.7497], ["O", 0.336, 0.6878, 0.8376], ["Hf", 0.5057, 0.3905, 0.8737], ["Hf", 0.0729, 0.284, 0.7074], ["O", 0.0234, 0.4281, 0.8094], ["Hf", 0.5012, 0.2004, 0.654], ["O", 0.3396, 0.6891, 0.9624], ["Hf", 0.6611, 0.6878, 0.7602], ["Hf", 0.4898, 0.8, 0.696], ["Hf", 0.8756, 0.6351, 0.8051], ["Hf", 0.9538, 0.8357, 0.9366], ["O", 0.2832, 0.4071, 0.6986], ["O", 0.7094, 0.5961, 0.6916], ["O", 0.5406, 0.5366, 0.7894], ["Hf", 0.8571, 0.3496, 0.6603], ["O", 0.3463, 0.0709, 0.683], ["O", 0.3365, 0.8524, 0.7892], ["O", 0.9884, 0.5082, 0.628], ["O", 0.4687, 0.3678, 0.6666], ["O", 0.6408, 0.1947, 0.7517], ["O", 0.0601, 0.1077, 0.6811], ["Hf", 0.4967, 0.4661, 0.7032], ["Hf", 0.2967, 0.4852, 0.6545], ["O", 0.5794, 0.8063, 0.7879], ["O", 0.4526, 0.9027, 0.7302], ["Hf", 0.9546, 0.2898, 0.9377], ["O", 0.8035, 0.7772, 0.7931], ["O", 0.6905, 0.0181, 0.911], ["Hf", 0.6462, 0.1616, 0.8867], ["O", 0.1578, 0.833, 0.6301], ["O", 0.1899, 0.3309, 0.6263], ["O", 0.8198, 0.1618, 0.9658], ["O", 0.6652, 0.3419, 0.9651], ["O", 0.0994, 0.4447, 0.67], ["Hf", 0.6835, 0.6691, 0.6523], ["O", 0.0095, 0.6986, 0.9171], ["Hf", 0.5439, 0.8539, 0.9368], ["O", 0.4951, 0.9734, 0.8648], ["O", 0.8463, 0.8548, 0.9047], ["O", 0.0636, 0.7093, 0.7818], ["Hf", 0.1113, 0.6644, 0.6617]]}, "structure_after_r2scan": {"lattice_angstrom": [[9.228, 5.328, 0.0], [-9.228, 5.328, 0.0], [0.0, 0.0, 46.23]], "sites_fractional": [["Si", 0.9978, 0.4991, 0.5924], ["Si", 0.1643, 0.8308, 0.5936], ["Si", 0.9982, 0.9974, 0.5928], ["Si", 0.1689, 0.33, 0.5918], ["Si", 0.3262, 0.6613, 0.5933], ["Si", 0.3264, 0.1595, 0.5929], ["Si", 0.4974, 0.5033, 0.5915], ["Si", 0.6691, 0.8333, 0.5932], ["Si", 0.499, 0.0021, 0.5942], ["Si", 0.6712, 0.3326, 0.5933], ["Si", 0.832, 0.6626, 0.5916], ["Si", 0.8341, 0.1662, 0.5929], ["C", 0.1638, 0.6658, 0.5794], ["C", 0.331, 0.9965, 0.5794], ["C", 0.1643, 0.1624, 0.5787], ["C", 0.3307, 0.4992, 0.578], ["C", 0.4982, 0.8316, 0.5817], ["C", 0.4988, 0.3312, 0.5815], ["C", 0.6671, 0.6669, 0.5784], ["C", 0.8333, 0.0001, 0.5794], ["C", 0.6674, 0.1655, 0.5794], ["C", 0.8323, 0.4973, 0.5785], ["C", 0.999, 0.8315, 0.5795], ["C", 0.0008, 0.3329, 0.5799], ["Si", 0.1661, 0.6667, 0.5385], ["Si", 0.3326, 0.9989, 0.5386], ["Si", 0.1662, 0.1655, 0.5381], ["Si", 0.3327, 0.5002, 0.5379], ["Si", 0.4995, 0.8329, 0.5393], ["Si", 0.4998, 0.3326, 0.539], ["Si", 0.6668, 0.6671, 0.5381], ["Si", 0.8333, 0.0001, 0.5385], ["Si", 0.6669, 0.1664, 0.5386], ["Si", 0.833, 0.4991, 0.538], ["Si", 0.0001, 0.8332, 0.5385], ["Si", 0.0001, 0.3333, 0.5386], ["C", 0.1667, 0.5, 0.5248], ["C", 0.3333, 0.8333, 0.5248], ["C", 0.1667, 1.0, 0.5248], ["C", 0.3333, 0.3333, 0.5248], ["C", 0.5, 0.6667, 0.5248], ["C", 0.5, 0.1667, 0.5248], ["C", 0.6667, 0.5, 0.5248], ["C", 0.8333, 0.8333, 0.5248], ["C", 0.6667, 1.0, 0.5248], ["C", 0.8333, 0.3333, 0.5248], ["C", 0.0, 0.6667, 0.5248], ["C", 0.0, 0.1667, 0.5248], ["Si", 0.1667, 0.5, 0.4839], ["Si", 0.3333, 0.8333, 0.4839], ["Si", 0.1667, 1.0, 0.4839], ["Si", 0.3333, 0.3333, 0.4839], ["Si", 0.5, 0.6667, 0.4839], ["Si", 0.5, 0.1667, 0.4839], ["Si", 0.6667, 0.5, 0.4839], ["Si", 0.8333, 0.8333, 0.4839], ["Si", 0.6667, 1.0, 0.4839], ["Si", 0.8333, 0.3333, 0.4839], ["Si", 0.0, 0.6667, 0.4839], ["Si", 0.0, 0.1667, 0.4839], ["C", 0.1667, 0.6667, 0.4702], ["C", 0.3333, 0.0, 0.4702], ["C", 0.1667, 0.1667, 0.4702], ["C", 0.3333, 0.5, 0.4702], ["C", 0.5, 0.8333, 0.4702], ["C", 0.5, 0.3333, 0.4702], ["C", 0.6667, 0.6667, 0.4702], ["C", 0.8333, 0.0, 0.4702], ["C", 0.6667, 0.1667, 0.4702], ["C", 0.8333, 0.5, 0.4702], ["C", 0.0, 0.8333, 0.4702], ["C", 0.0, 0.3333, 0.4702], ["Si", 0.1667, 0.6667, 0.4294], ["Si", 0.3333, 0.0, 0.4294], ["Si", 0.1667, 0.1667, 0.4294], ["Si", 0.3333, 0.5, 0.4294], ["Si", 0.5, 0.8333, 0.4294], ["Si", 0.5, 0.3333, 0.4294], ["Si", 0.6667, 0.6667, 0.4294], ["Si", 0.8333, 0.0, 0.4294], ["Si", 0.6667, 0.1667, 0.4294], ["Si", 0.8333, 0.5, 0.4294], ["Si", 0.0, 0.8333, 0.4294], ["Si", 0.0, 0.3333, 0.4294], ["C", 1.0, 0.5, 0.4159], ["C", 0.1667, 0.8333, 0.4159], ["C", 0.0, 0.0, 0.4159], ["C", 0.1667, 0.3333, 0.4159], ["C", 0.3333, 0.6667, 0.4159], ["C", 0.3333, 0.1667, 0.4159], ["C", 0.5, 0.5, 0.4159], ["C", 0.6667, 0.8333, 0.4159], ["C", 0.5, 1.0, 0.4159], ["C", 0.6667, 0.3333, 0.4159], ["C", 0.8333, 0.6667, 0.4159], ["C", 0.8333, 0.1667, 0.4159], ["Si", 1.0, 0.5, 0.3749], ["Si", 0.1667, 0.8333, 0.3749], ["Si", 0.0, 0.0, 0.3749], ["Si", 0.1667, 0.3333, 0.3749], ["Si", 0.3333, 0.6667, 0.3749], ["Si", 0.3333, 0.1667, 0.3749], ["Si", 0.5, 0.5, 0.3749], ["Si", 0.6667, 0.8333, 0.3749], ["Si", 0.5, 1.0, 0.3749], ["Si", 0.6667, 0.3333, 0.3749], ["Si", 0.8333, 0.6667, 0.3749], ["Si", 0.8333, 0.1667, 0.3749], ["C", 0.1667, 0.6667, 0.3613], ["C", 0.3333, 0.0, 0.3613], ["C", 0.1667, 0.1667, 0.3613], ["C", 0.3333, 0.5, 0.3613], ["C", 0.5, 0.8333, 0.3613], ["C", 0.5, 0.3333, 0.3613], ["C", 0.6667, 0.6667, 0.3613], ["C", 0.8333, 0.0, 0.3613], ["C", 0.6667, 0.1667, 0.3613], ["C", 0.8333, 0.5, 0.3613], ["C", 0.0, 0.8333, 0.3613], ["C", 0.0, 0.3333, 0.3613], ["H", 0.1667, 0.6667, 0.3381], ["H", 0.3333, 0.0, 0.3381], ["H", 0.1667, 0.1667, 0.3381], ["H", 0.3333, 0.5, 0.3381], ["H", 0.5, 0.8333, 0.3381], ["H", 0.5, 0.3333, 0.3381], ["H", 0.6667, 0.6667, 0.3381], ["H", 0.8333, 0.0, 0.3381], ["H", 0.6667, 0.1667, 0.3381], ["H", 0.8333, 0.5, 0.3381], ["H", 0.0, 0.8333, 0.3381], ["H", 0.0, 0.3333, 0.3381], ["Si", 0.0002, 0.4978, 0.9992], ["Si", 0.1665, 0.8358, 0.0006], ["Si", 0.0016, 0.0014, 0.9999], ["Si", 0.1629, 0.3333, 0.9976], ["Si", 0.3366, 0.67, 0.999], ["Si", 0.3377, 0.1729, 0.0007], ["Si", 0.5011, 0.5023, 0.0003], ["Si", 0.6693, 0.8332, 0.0009], ["Si", 0.5015, 0.0005, 0.0006], ["Si", 0.668, 0.3355, 0.0001], ["Si", 0.834, 0.6686, 0.9998], ["Si", 0.8312, 0.1646, 0.0011], ["C", 0.1672, 0.6674, 0.0124], ["C", 0.3344, 0.0021, 0.0133], ["C", 0.1686, 0.1699, 0.0126], ["C", 0.3316, 0.5007, 0.0121], ["C", 0.5015, 0.8342, 0.0137], ["C", 0.5022, 0.3364, 0.0144], ["C", 0.6677, 0.667, 0.014], ["C", 0.8349, 0.0004, 0.0139], ["C", 0.6659, 0.1673, 0.0137], ["C", 0.8361, 0.5017, 0.0128], ["C", 0.0011, 0.8346, 0.0139], ["C", 0.9989, 0.333, 0.0135], ["Si", 0.1664, 0.6663, 0.054], ["Si", 0.3334, 0.0004, 0.0544], ["Si", 0.167, 0.1677, 0.0539], ["Si", 0.3325, 0.4998, 0.0537], ["Si", 0.5001, 0.8332, 0.0545], ["Si", 0.5003, 0.3339, 0.0547], ["Si", 0.6669, 0.6665, 0.0545], ["Si", 0.8337, 0.9999, 0.0545], ["Si", 0.6663, 0.1667, 0.0545], ["Si", 0.834, 0.5003, 0.0541], ["Si", 0.0, 0.8334, 0.0545], ["Si", 0.9999, 0.3334, 0.0543], ["C", 0.1667, 0.5, 0.068], ["C", 0.3333, 0.8333, 0.068], ["C", 0.1667, 1.0, 0.068], ["C", 0.3333, 0.3333, 0.068], ["C", 0.5, 0.6667, 0.068], ["C", 0.5, 0.1667, 0.068], ["C", 0.6667, 0.5, 0.068], ["C", 0.8333, 0.8333, 0.068], ["C", 0.6667, 1.0, 0.068], ["C", 0.8333, 0.3333, 0.068], ["C", 0.0, 0.6667, 0.068], ["C", 0.0, 0.1667, 0.068], ["Si", 0.1667, 0.5, 0.1089], ["Si", 0.3333, 0.8333, 0.1089], ["Si", 0.1667, 1.0, 0.1089], ["Si", 0.3333, 0.3333, 0.1089], ["Si", 0.5, 0.6667, 0.1089], ["Si", 0.5, 0.1667, 0.1089], ["Si", 0.6667, 0.5, 0.1089], ["Si", 0.8333, 0.8333, 0.1089], ["Si", 0.6667, 1.0, 0.1089], ["Si", 0.8333, 0.3333, 0.1089], ["Si", 0.0, 0.6667, 0.1089], ["Si", 0.0, 0.1667, 0.1089], ["C", 0.1667, 0.6667, 0.1226], ["C", 0.3333, 0.0, 0.1226], ["C", 0.1667, 0.1667, 0.1226], ["C", 0.3333, 0.5, 0.1226], ["C", 0.5, 0.8333, 0.1226], ["C", 0.5, 0.3333, 0.1226], ["C", 0.6667, 0.6667, 0.1226], ["C", 0.8333, 0.0, 0.1226], ["C", 0.6667, 0.1667, 0.1226], ["C", 0.8333, 0.5, 0.1226], ["C", 0.0, 0.8333, 0.1226], ["C", 0.0, 0.3333, 0.1226], ["Si", 0.1667, 0.6667, 0.1634], ["Si", 0.3333, 0.0, 0.1634], ["Si", 0.1667, 0.1667, 0.1634], ["Si", 0.3333, 0.5, 0.1634], ["Si", 0.5, 0.8333, 0.1634], ["Si", 0.5, 0.3333, 0.1634], ["Si", 0.6667, 0.6667, 0.1634], ["Si", 0.8333, 0.0, 0.1634], ["Si", 0.6667, 0.1667, 0.1634], ["Si", 0.8333, 0.5, 0.1634], ["Si", 0.0, 0.8333, 0.1634], ["Si", 0.0, 0.3333, 0.1634], ["C", 1.0, 0.5, 0.1769], ["C", 0.1667, 0.8333, 0.1769], ["C", 0.0, 0.0, 0.1769], ["C", 0.1667, 0.3333, 0.1769], ["C", 0.3333, 0.6667, 0.1769], ["C", 0.3333, 0.1667, 0.1769], ["C", 0.5, 0.5, 0.1769], ["C", 0.6667, 0.8333, 0.1769], ["C", 0.5, 1.0, 0.1769], ["C", 0.6667, 0.3333, 0.1769], ["C", 0.8333, 0.6667, 0.1769], ["C", 0.8333, 0.1667, 0.1769], ["Si", 1.0, 0.5, 0.2179], ["Si", 0.1667, 0.8333, 0.2179], ["Si", 0.0, 0.0, 0.2179], ["Si", 0.1667, 0.3333, 0.2179], ["Si", 0.3333, 0.6667, 0.2179], ["Si", 0.3333, 0.1667, 0.2179], ["Si", 0.5, 0.5, 0.2179], ["Si", 0.6667, 0.8333, 0.2179], ["Si", 0.5, 1.0, 0.2179], ["Si", 0.6667, 0.3333, 0.2179], ["Si", 0.8333, 0.6667, 0.2179], ["Si", 0.8333, 0.1667, 0.2179], ["C", 0.1667, 0.6667, 0.2315], ["C", 0.3333, 0.0, 0.2315], ["C", 0.1667, 0.1667, 0.2315], ["C", 0.3333, 0.5, 0.2315], ["C", 0.5, 0.8333, 0.2315], ["C", 0.5, 0.3333, 0.2315], ["C", 0.6667, 0.6667, 0.2315], ["C", 0.8333, 0.0, 0.2315], ["C", 0.6667, 0.1667, 0.2315], ["C", 0.8333, 0.5, 0.2315], ["C", 0.0, 0.8333, 0.2315], ["C", 0.0, 0.3333, 0.2315], ["H", 0.1667, 0.6667, 0.2546], ["H", 0.3333, 0.0, 0.2546], ["H", 0.1667, 0.1667, 0.2546], ["H", 0.3333, 0.5, 0.2546], ["H", 0.5, 0.8333, 0.2546], ["H", 0.5, 0.3333, 0.2546], ["H", 0.6667, 0.6667, 0.2546], ["H", 0.8333, 0.0, 0.2546], ["H", 0.6667, 0.1667, 0.2546], ["H", 0.8333, 0.5, 0.2546], ["H", 0.0, 0.8333, 0.2546], ["H", 0.0, 0.3333, 0.2546], ["Hf", 0.1637, 0.6627, 0.9369], ["Hf", 0.4059, 0.7364, 0.7643], ["O", 0.6665, 0.8307, 0.9656], ["Hf", 0.0861, 0.3202, 0.777], ["O", 0.4943, 0.6485, 0.7328], ["O", 0.0093, 0.1796, 0.9073], ["O", 0.8307, 0.8362, 0.6757], ["O", 0.7139, 0.8701, 0.8453], ["O", 0.0661, 0.8044, 0.6821], ["O", 0.7246, 0.5806, 0.8416], ["O", 0.5157, 0.3192, 0.7303], ["O", 0.2906, 0.7076, 0.6823], ["O", 0.6609, 0.4929, 0.9053], ["O", 0.4949, 0.5332, 0.626], ["O", 0.4998, 0.7234, 0.9037], ["O", 0.8767, 0.192, 0.6857], ["Hf", 0.1866, 0.1734, 0.8949], ["O", 0.9993, 0.9969, 0.6286], ["O", 0.9215, 0.5157, 0.6849], ["O", 0.2476, 0.5441, 0.7757], ["Hf", 0.1922, 0.9054, 0.7766], ["O", 0.0397, 0.0643, 0.8601], ["O", 0.4663, 0.5403, 0.8531], ["La", 0.8833, 0.5264, 0.8824], ["Hf", 0.8368, 0.9967, 0.8803], ["O", 0.7443, 0.4068, 0.7882], ["O", 0.7918, 0.1438, 0.8582], ["O", 0.5034, 0.1731, 0.9156], ["O", 0.7876, 0.6019, 0.7426], ["O", 0.1728, 0.5804, 0.9], ["Hf", 0.4787, 0.0919, 0.7216], ["O", 0.0169, 0.3672, 0.7382], ["Hf", 0.183, 0.1212, 0.8257], ["O", 0.3098, 0.1359, 0.6287], ["O", 0.8967, 0.1101, 0.7878], ["Hf", 0.8398, 0.0171, 0.6597], ["O", 0.0578, 0.9596, 0.7974], ["O", 0.3222, 0.066, 0.8086], ["O", 0.791, 0.8531, 0.735], ["O", 0.6419, 0.9424, 0.6782], ["O", 0.0765, 0.1634, 0.743], ["Hf", 0.1495, 0.9943, 0.659], ["O", 0.2274, 0.2735, 0.7978], ["O", 0.3579, 0.1816, 0.9648], ["O", 0.3751, 0.34, 0.9084], ["O", 0.138, 0.3275, 0.9626], ["La", 0.6904, 0.0456, 0.8164], ["O", 0.4937, 0.9914, 0.9645], ["Hf", 0.3664, 0.748, 0.8793], ["O", 0.6488, 0.2314, 0.6862], ["La", 0.8088, 0.3895, 0.7359], ["O", 0.9962, 0.6106, 0.8368], ["O", 0.6946, 0.8394, 0.6288], ["O", 0.6336, 0.3042, 0.8614], ["O", 0.8397, 0.6797, 0.9647], ["Hf", 0.8944, 0.7578, 0.7101], ["O", 0.8226, 0.649, 0.6267], ["O", 0.8409, 0.1692, 0.6291], ["Hf", 0.3452, 0.0218, 0.9388], ["Hf", 0.9458, 0.9789, 0.7637], ["Hf", 0.6115, 0.6717, 0.8264], ["O", 0.0124, 0.4926, 0.9625], ["O", 0.0019, 0.9947, 0.9649], ["La", 0.4866, 0.2752, 0.782], ["O", 0.1707, 0.8424, 0.964], ["O", 0.5044, 0.4995, 0.9652], ["O", 0.294, 0.6383, 0.6285], ["O", 0.4946, 0.6218, 0.6753], ["O", 0.044, 0.8742, 0.7426], ["O", 0.1721, 0.0078, 0.9161], ["O", 0.5002, 0.0278, 0.6288], ["O", 0.8358, 0.3202, 0.9082], ["O", 0.3233, 0.2247, 0.8587], ["O", 0.6873, 0.3287, 0.6294], ["Hf", 0.1525, 0.6075, 0.8111], ["O", 0.3457, 0.8501, 0.9181], ["Hf", 0.5407, 0.3783, 0.939], ["O", 0.3322, 0.0599, 0.7503], ["O", 0.306, 0.67, 0.8398], ["Hf", 0.5182, 0.4057, 0.8719], ["Hf", 0.0716, 0.2689, 0.7057], ["O", 0.0193, 0.3947, 0.808], ["Hf", 0.5006, 0.1847, 0.6539], ["O", 0.3412, 0.6877, 0.9631], ["Hf", 0.6594, 0.6666, 0.7601], ["Hf", 0.4867, 0.7816, 0.6971], ["Hf", 0.8536, 0.5965, 0.8061], ["Hf", 0.959, 0.8366, 0.9367], ["O", 0.2819, 0.3927, 0.6976], ["O", 0.7048, 0.5825, 0.6912], ["O", 0.5422, 0.5194, 0.79], ["Hf", 0.8548, 0.3381, 0.6601], ["O", 0.3434, 0.0562, 0.6829], ["O", 0.3177, 0.8188, 0.7893], ["O", 0.9864, 0.5007, 0.6281], ["O", 0.4736, 0.3547, 0.6658], ["O", 0.6312, 0.1662, 0.7514], ["O", 0.0583, 0.0951, 0.6808], ["Hf", 0.493, 0.4454, 0.7022], ["Hf", 0.2944, 0.4834, 0.6544], ["O", 0.5777, 0.7913, 0.7886], ["O", 0.4418, 0.8804, 0.7307], ["Hf", 0.9596, 0.2861, 0.9377], ["O", 0.8015, 0.7546, 0.7931], ["O", 0.6962, 0.0149, 0.9112], ["Hf", 0.6407, 0.1508, 0.8863], ["O", 0.1558, 0.8257, 0.6299], ["O", 0.1894, 0.3274, 0.6265], ["O", 0.8234, 0.1603, 0.9657], ["O", 0.6658, 0.3408, 0.9651], ["O", 0.0927, 0.4298, 0.6698], ["Hf", 0.6803, 0.6589, 0.6519], ["O", 0.0156, 0.6997, 0.9176], ["Hf", 0.5467, 0.8537, 0.9372], ["O", 0.4937, 0.9608, 0.8667], ["O", 0.8476, 0.8521, 0.9051], ["O", 0.0438, 0.6818, 0.7832], ["Hf", 0.1097, 0.6541, 0.6613]]}, "definitions": "The barrier for holes is the channel's valence edge less the insulator's, and that for electrons is the insulator's conduction edge less the channel's. By our own rule, the glass's valence edge passes over one filled level for every 20 anions, which in oxides usually puts it 0.2 to 0.7 eV under the highest, and with nitrogen can put it further. Its conduction edge passes over up to as many empty levels that are spread over fewer than ten atoms.", "run_times": ["r²SCAN and HSE06 on the channel's crystal (8 atoms): 8 s on 16 vCPUs (Intel Xeon).", "melt, quench and vibrations of the glass with PET-MAD, 6 runs (106 atoms): 1,339 to 1,938 s each on 4 vCPUs (AMD EPYC).", "r²SCAN relaxation of the glass in the DFT code, 6 runs (106 atoms): 173 to 441 s each on 16 vCPUs (AMD EPYC, Intel Xeon).", "levels of the glass in the DFT code, once with HSE06 and twice with dielectric-dependent PBE0, 6 runs (106 atoms): 516 to 2,639 s each on 16 vCPUs (AMD EPYC, Intel Xeon).", "melt and quench of the insulator on the channel with PET-MAD, 10 runs (286 atoms): 1,060 to 1,628 s each on 16 vCPUs (AMD EPYC, Intel Xeon).", "r²SCAN relaxation of the stack in the DFT code, 10 runs (382 atoms): 290 to 804 s each on 16 vCPUs (AMD EPYC, Intel Xeon)."]}